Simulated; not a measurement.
{"formula": "K2CdPdF6", "space_group": "Fm-3m", "property": "Bader charges", "method": {"name": "r²SCAN, with Bader's analysis of the density", "program": "our DFT code", "known_error": "In our tests on over 100 crystals, our DFT code's and VASP's mean charges of an element differed by 0.01 e in the median, and by about 0.3 e at most, in perchlorates, where our DFT code's match a calculation with all the electrons."}, "notes": ["A Bader charge is not an oxidation state: in a salt it's usually smaller, and in an alloy it also counts how the atoms share the space.", "Our own script averages the atoms' charges, and gives any maximum of the density on a bond between two like atoms of a non-metal or metalloid to those atoms.", "The remaining notes are on the crystal's structure and ground state.", "r²SCAN can choose the wrong magnetic order, or give one to a crystal that really has none."], "caution": "The crystal's structure or ground state is in some doubt; see the notes after the results.", "structure": {"cell": {"a": 8.674}, "sites": [["K", "8c", 0.25, 0.25, 0.25], ["Cd", "4a", 0, 0, 0], ["Pd", "4b", 0.5, 0.5, 0.5], ["F", "24e", 0.252, 0, 0]], "relaxed_in": "r²SCAN", "starting_structure": "a calculated one from the Alexandria database"}, "values": {"mean_charges_e": {"K": 0.91, "Cd": 1.5, "Pd": 1.3, "F": -0.77}, "mean_basin_volumes_Å3": {"K": 20.8, "Cd": 13.5, "Pd": 14.3, "F": 15.6}}, "ground_state": {"method": "r²SCAN", "program": "our DFT code", "energy_above_hull_meV_per_atom": 40, "magnetic_order": "antiferromagnetic"}, "notes_on_the_results": {"notes": ["The remaining notes are on the crystal's structure and ground state.", "Without a U, the gap in r²SCAN of a compound with moments on an open d shell can be several times too narrow."]}, "run_times": {"this_property": ["Our DFT code, r²SCAN single point with Bader charges (20 atoms, 108 k-points, spin-polarised): 11 s on 16 vCPUs (Intel Xeon)."]}}